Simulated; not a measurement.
{"fragment": "CH3OH", "formula": "CH4O", "covered_by": "(MeCp)*, 3 in the cell, or 1.9 a nm²", "abbreviations": {"MeCp": "methylcyclopentadienyl, C6H7"}, "face": "Ru(0001)", "about": "Part of a network of reactions for the thermal atomic layer deposition of Ru on itself. The slab was cut from the crystal at rev-vdW-DF2's lattice (a = 2.711, c = 4.276 Å), and is 6.4 Å thick, with its lowest 50% of atoms held. In rev-vdW-DF2's tests of this slab with Cl, CO and an adatom, a finer k-mesh than the energies' moved an energy of adsorption by up to 0.01 eV (0.5%), a wider cell (where the site was the same) by 0.01 eV (0.6%), and more held layers by 0.07 eV (3.3%), where the percentages are of those energies' mean size.", "method": "Plane-wave PAW DFT in our DFT code. rev-vdW-DF2 made the structures and vibrations, from starts that learned potentials proposed, and r²SCAN+rVV10, optB88-vdW and RPBE are single points on those structures. optB88-vdW is close kin to rev-vdW-DF2, so their agreement shows little. RPBE has no dispersion, so it binds large fragments too weakly, to the slab and to each other. A star marks what is adsorbed. Energies are electronic, with no zero-point energy unless they say so. PET-MAD ran with D3 dispersion. The slab is Ru100, with its lowest 50 atoms held, in a cell of 1.59 nm² by 22.5 Å, with a dipole correction. Its k-mesh is 2×2 shifted for structures and 3×3 shifted for energies, which are extrapolated from a Gaussian smearing of 0.2 eV. Each energy had a search for lower electronic states. rev-vdW-DF2's also tested for a magnet, and the other methods have spin only where it found one. In a bond or a structure the slab's atoms are marked (s) and the layer's (l), and z is from the slab's highest atom under the layer alone. Atoms count as bonded within 1.22 times the sum of their covalent radii plus 0.1 Å, and hollows of different stacking aren't told apart. Wavenumbers are with the slab held still, so by the reduced mass the stretch of a bond to one of its atoms is too low, by up to about half where that atom is much the lighter. The layer is held still too, so the stretch of a heavy atom's bond to one of its light atoms can be several times too low. The layer's copies are spectators, and whatever the equation names is added to them. Every structure has that same count, which stay whole on the slab but are arranged anew, and its energy is taken against the layer alone, as its own search arranged it, which needn't be the lowest way. What is added can squeeze the spectators into the rest of a small cell, which can cost more than on a wide face at this coverage. Only a metal atom that is added, bare or in a complex, may bond to spectators, and not if one of its ligands is their like. Any other bond to one counts as another species, and so as another step. Whether such a layer would form, or last at a process's temperature, isn't tested here.", "the_layer_alone_in_rev-vdW-DF2": {"copies_by_their_bonds": {"C to 1 Ru (×5)": 2, "C to 1 Ru (×4); C to 2 Ru": 1}}, "known_errors": ["Against 9 binding energies of H, O and small molecules on Ru, Rh and Ir, derived from measurements, the mean absolute error was 0.33 eV (29% of the mean size) in rev-vdW-DF2, 0.49 (43%) in r²SCAN+rVV10, 0.33 (29%) in optB88-vdW and 0.29 (25%) in RPBE. In rev-vdW-DF2, all of them were too strong. RPBE's error is mostly that of NH₃ and two alkanes, which it binds too weakly or not at all. In rev-vdW-DF2, 7 differences between them of over 0.2 eV (0.61 on average) were 25% off, and 100% had the right sign. So rev-vdW-DF2 missed our pass mark (0.2 eV and 25%, with differences under 50% off and 85% right in sign). Trends between faces are barely tested. No measured case had a halogen, a precursor or a large ligand, or was on Mo or a compound.", "That check is of clean faces. Among spectators only two values were checked, water's binding among O on Ru and CO's barrier to burning among O on Rh (with 0.44 of a layer, against the measured 0.5), and the mean absolute error was 0.18 eV (20% of the mean size) in rev-vdW-DF2, 0.33 (37%) in r²SCAN+rVV10, 0.18 (21%) in optB88-vdW and 0.27 (30%) in RPBE. These are too few for a pass.", "A lower arrangement may exist. A fragment that is no step's reactant has seldom had such a start.", "Of 161 random states and tops on covered faces, a search twice as long from another seed found one lower by over 0.1 eV for 29 (18%), by 1.12 eV at most, and only a higher one for 25. It found one for 1 of the 2 that had none.", "In 14 random cases with no spin in the narrower cells, VASP's r²SCAN+rVV10 gave the saddles' heights over their two ends within 0.008 eV of this program's on average (1.0% of their mean size), and 0.04 eV at worst."], "search": "The learned potential PET-MAD relaxed 73 starts, and then 32 changes to the lowest. Another learned potential relaxed the lowest again. DFT relaxed 4 of the proposed structures.", "reaction": "CH3OH(g) → CH3OH*", "its_energy_eV": {"covered": {"rev-vdW-DF2": -0.58, "r²SCAN+rVV10": -0.71, "optB88-vdW": -0.64, "RPBE": 0.07, "range": "0.78 eV, 156% of their mean size (0.13 eV without RPBE)", "signs": "differ, but only by RPBE's"}, "clean": {"rev-vdW-DF2": -0.76, "r²SCAN+rVV10": -0.92, "optB88-vdW": -0.78, "RPBE": -0.12}}, "rise_from_the_clean_face_eV": {"rev-vdW-DF2": 0.18, "r²SCAN+rVV10": 0.2, "optB88-vdW": 0.14, "RPBE": 0.19, "range": "0.06 eV, 34% of their mean size (0.06 eV without RPBE)", "signs": "agree"}, "in_rev-vdW-DF2": {"bonded": "O to 1 Ru", "bonded_on_the_clean_face": "O to 1 Ru", "bonds_to_the_slab_Å": {"O5–Ru(s)": [2.37]}, "own_bonds_Å": {"C1–H2": 1.1, "C1–H3": 1.1, "C1–H4": 1.1, "C1–O5": 1.44, "O5–H6": 0.99}, "bader_charge_e": -0.04, "bader_charges_e": {"C1": 0.44, "H2": 0.02, "H3": 0.01, "H4": 0.03, "O5": -1.07, "H6": 0.53}, "work_function_eV": {"the_layer_alone": 3.84, "with_it": 3.61}, "wavenumbers_cm-1": "43 89 113 148 177 223 471 953 1032 1122 1280 1401 1423 1434 2899 2976 3023 3343", "to_the_nearest_spectators_Å": ["O5–H(l) 2.14", "H2–H(l) 2.99", "H6–H(l) 3.00"], "structure_Å": "C1 0.00 0.00 3.07; H2 -0.70 -0.74 2.65; H3 0.27 -0.26 4.11; H4 -0.48 0.99 3.04; O5 1.20 0.10 2.27; H6 1.57 -0.81 2.12; Ru(s) 1.10 0.37 -0.08; H(l) 1.88 2.12 2.48; H(l) -3.64 -1.15 2.34; H(l) 1.66 -3.77 2.56"}, "notes": ["Some of the clean face's values are from a cell of another width."], "run_times": ["a search for a fragment's layers with the learned potential PET-MAD (217 atoms): 6,153 s on 16 vCPUs (AMD EPYC).", "anneals by molecular dynamics, and relaxations with a learned potential, and not DFT (139 atoms): 61 s on one shared H100.", "relaxations with a learned potential, and not DFT, 2 runs (139 to 145 atoms): 1 to 2 s each on one shared H100.", "rev-vdW-DF2 relaxation of a slab in our DFT code, 8 runs (139 to 145 atoms): 289 to 749 s each on 16 vCPUs (AMD EPYC, Intel Xeon).", "rev-vdW-DF2 single point on a slab in our DFT code, with a search for lower electronic states, 4 runs (139 to 145 atoms): 71 to 2,753 s each on 16 vCPUs (AMD EPYC, Intel Xeon).", "a search for a fragment's poses with the learned potential PET-MAD (106 atoms): 218 s on 16 vCPUs (AMD EPYC).", "a search for a fragment's poses among spectators with the learned potential PET-MAD (145 atoms): 611 s on 16 vCPUs (Intel Xeon).", "r²SCAN+rVV10 single point on a slab in our DFT code, with a search for lower electronic states, 2 runs (139 to 145 atoms): 377 to 406 s each on 16 vCPUs (AMD EPYC).", "optB88-vdW single point on a slab in our DFT code, with a search for lower electronic states, 2 runs (139 to 145 atoms): 137 to 151 s each on 16 vCPUs (Intel Xeon).", "RPBE single point on a slab in our DFT code, with a search for lower electronic states, 2 runs (139 to 145 atoms): 64 to 82 s each on 16 vCPUs (AMD EPYC).", "rev-vdW-DF2 force constants of an adsorbate by finite differences in our DFT code (145 atoms): 1,907 s on 16 vCPUs (Intel Xeon)."]}